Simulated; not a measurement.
{"formula": "Dy5Au2Sb", "space_group": "I4/mcm", "property": "Mössbauer parameters", "of": {"nucleus": "121Sb"}, "method": {"name": "r²SCAN", "program": "our DFT code", "known_error": "In our tests its isomer shifts missed 16 measured ones by 0.5 mm/s on average, and its quadrupole couplings missed 83 measured ones of various elements, three of them Sb's, by 10% in the median."}, "notes": ["The parameters are for atoms at rest. Velocities are for the γ ray of 37.13 keV. The coupling is eQVzz, for the ground level's tabulated quadrupole moment Q of −543 mb (Stone, IAEA, INDC(NDS)-0833, 2021).", "The isomer shift is against InSb, from the density at the nucleus by a straight line that is fitted to the measured shifts of 16 sites. In our tests that line put InSb itself at +0.47 mm/s, and not at zero. How well it ranks similar crystals hasn't been tested. Any hyperfine field from the 4f moments of Dy is left out.", "Spin–orbit coupling is left out, which can move the gradients at and beside Au and Sb. In our tests it moved some heavy elements' by next to nothing, and Bi's in Bi₂Se₃ by over half.", "The remaining notes are on the crystal's structure and ground state.", "Dy is calculated as trivalent, with its 4f electrons held in the core, so their moment and levels are left out. Its PAW file is pslibrary's, regenerated with an added f projector that was set by agreement with VASP.", "The ground state's values with spin–orbit coupling are our DFT code's without it, plus the changes that VASP finds in r²SCAN, since our DFT code can't add it with our PAW files that hold 4f electrons in the core."], "structure": {"cell": {"a": 8.041, "c": 12.94}, "sites": [["Dy", "4c", 0, 0, 0], ["Dy", "16l", 0.1556, 0.6556, 0.142], ["Au", "8h", 0.363, 0.863, 0], ["Sb", "4a", 0, 0, 0.25]], "relaxed_in": "r²SCAN", "starting_structure": "a calculated one from the Materials Project"}, "values": {"sites": {"Sb": {"isomer_shift_mm_per_s": 1.71, "quadrupole_coupling_mm_per_s": 2.37, "Vzz_1e21_V_per_m2": -5.4, "asymmetry": 0, "Vzz_axis": "along c (towards a neighbouring Dy)"}}}, "ground_state": {"method": "r²SCAN", "program": "our DFT code", "energy_above_hull_meV_per_atom": 10, "magnetic_order_without_4f_moments": "none"}, "notes_on_the_results": {"notes": ["By Löwdin's projections, Sb's valence shell holds 1.53 s and 3.93 p electrons, of which the p orbital along the axis of Vzz holds 1.32 electrons, and the two across it 1.30 each on average. These counts move charge from anions to cations, so they compare only between sites with like neighbours, and to about 0.03 electron. In our tests an imbalance of under 0.2 electron followed the gradient poorly. In a few test crystals an s electron was worth about −19 mm/s of shift, and a p electron +1."]}, "run_times": {"this_property": ["Our DFT code, r²SCAN single point with electric field gradients (16 atoms, 8×8×8 k-mesh): 23 s on 16 vCPUs (AMD EPYC).", "Our DFT code, r²SCAN single point with electric field gradients (16 atoms, 6×6×6 k-mesh): 35 s on 4 vCPUs (AMD EPYC).", "Our DFT code, r²SCAN single point (16 atoms, 6×6×6 k-mesh): 52 s on 4 vCPUs (AMD EPYC).", "Together these used 12 vCPU-minutes."]}}